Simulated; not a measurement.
{"formula": "RbKAs2P", "space_group": "Fmmm", "property": "effective masses", "method": {"name": "r²SCAN+rVV10 without spin–orbit coupling or phonons, as the bare bands' conductivity masses, averaged over each edge's carriers at 300 K", "program": "The DFT code and BoltzTraP2 26.3.1", "known_error": "In our tests against HSE06 with spin–orbit coupling, r²SCAN's mean masses were 8% off for the electrons of 12 semiconductors and 13% off for the holes of nine, which were mostly too light."}, "notes": ["A carrier's mass is the harmonic mean over directions.", "The distance to the next band is the least at one k-point, among the states within 0.1 eV of the edge.", "Coordinates of k are in the reciprocal axes of the conventional cell."], "caution": "The crystal's structure or ground state is in some doubt; see the notes after the results.", "structure": {"cell": {"a": 8.987, "b": 9.807, "c": 14.336}, "sites": [["Rb", "8h", 0, 0.23, 0], ["K", "8f", 0.25, 0.25, 0.25], ["As", "16n", 0.2193, 0, 0.4164], ["P", "8i", 0, 0, 0.3368]], "relaxed_in": "r²SCAN+rVV10", "starting_structure": "a calculated one from the Open Quantum Materials Database"}, "values": {"electron_mass_mₑ": 0.53, "electron_masses_by_direction_mₑ": {"along c": 0.25, "along a": 1.1, "along b": 1.5}, "electron_density_of_states_mass_mₑ": 0.7, "effective_density_of_conduction_states_at_300_K_per_cm3": 1.5e+19, "conduction_bottom_at": "zone-boundary point k = (0, 1, 0)", "distance_to_the_next_conduction_band_eV": 0.33, "hole_mass_mₑ": 0.74, "hole_masses_by_direction_mₑ": {"along b": 0.44, "along a": 0.78, "along c": 2.1}, "hole_density_of_states_mass_mₑ": 0.88, "effective_density_of_valence_states_at_300_K_per_cm3": 2.1e+19, "valence_top_at": "zone-boundary point k = (0, 1, 0)", "distance_to_the_next_valence_band_eV": 0.56}, "ground_state": {"method": "r²SCAN+rVV10", "program": "dft", "energy_above_hull_meV_per_atom": 23, "magnetic_order": "none"}, "notes_on_the_results": {"notes": ["The remaining notes are on the crystal's structure and ground state.", "At its size, the gap in r²SCAN+rVV10 is typically 20 to 40% too narrow, by our tests, and can be under half the real one."]}, "run_times": {"this_property": ["r²SCAN+rVV10 single point with band energies, 5 runs (10 atoms, 75 k-points): from 10 s (bands at 40 k-points) to 47 s (bands at 320 k-points) on 16 vCPUs (Intel Xeon), summing to 1.9 min.", "r²SCAN+rVV10 single point with band energies (10 atoms, 75 k-points, bands at 14 k-points): 14 s on 4 vCPUs (Intel Xeon).", "BoltzTraP2, band interpolation and Boltzmann transport (10 atoms, 4 bands, 442 irreducible k-points): 21 s on 4 vCPUs (AMD EPYC).", "Together these used 32 vCPU-minutes."]}}